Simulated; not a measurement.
{"formula": "NaAl(PO4)F", "space_group": "C2/c", "property": "band gap", "method": {"name": "HSE06, without phonons or spin–orbit coupling, but for the values that name the coupling", "program": "dft"}, "values": {"band_gap_eV": 7.75, "gap_type": "direct", "valence_top_at": "Γ", "conduction_bottom_at": "Γ", "least_direct_gap_eV": 7.75, "band_gap_with_spin_orbit_eV": 7.75}, "structure": {"cell": {"a": 6.414, "b": 8.228, "c": 6.879, "beta": 115.46}, "sites": [["Na", "4e", 0, 0.332, 0.25], ["Al", "4a", 0, 0, 0], ["P", "4e", 0, 0.6828, 0.25], ["O", "8f", 0.0947, 0.2095, 0.6217], ["O", "8f", 0.1916, 0.43, 0.9027], ["F", "4e", 0, 0.07, 0.25]], "relaxed_in": "r²SCAN", "starting_structure": "a measured one from the Crystallography Open Database"}, "ground_state": {"method": "r²SCAN", "program": "dft", "energy_above_hull_meV_per_atom": 0, "band_gap_eV": 6.6, "magnetic_order": "none"}, "notes_on_the_results": {"notes": ["Spin–orbit coupling doesn't change the gap in r²SCAN on this structure, and so is taken not to change HSE06's."], "on_the_method": {"known_error": "In our tests on 19 crystals other than halides to which it gave over 6 eV, HSE06 missed the measured gap, mostly an edge of absorption, by 0.65 eV on average, and was usually too narrow."}}, "run_times": {"this_property": ["HSE06 single point with band energies (16 atoms, 45 k-points, bands at 4 k-points): 12 s on 16 vCPUs (AMD EPYC).", "r²SCAN+SOC single point with band energies (16 atoms, 63 k-points, with a search for the band edges over many further k-points): 20 s on 16 vCPUs (AMD EPYC).", "Together these used 8.5 vCPU-minutes.", "Of these, the runs added for a study of the band edges with spin–orbit coupling (methods run: r²SCAN+SOC) used 5.3 vCPU-minutes.", "A calculation may also rest on runs that weren't added for it."]}}